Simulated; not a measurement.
{"step": "Zn(C2H5)2Cl* + RuCl(CO)3* → Ru(C2H5)Cl(CO)3* + Zn(C2H5)Cl*", "face": "Ru(0001)", "about": "Part of a network of reactions for the thermal atomic layer deposition of Ru on itself. The slab was cut from the crystal at rev-vdW-DF2's lattice (a = 2.711, c = 4.276 Å), and is 6.4 Å thick, with its lowest 50% of atoms held. In rev-vdW-DF2's tests of this slab with Cl, CO and an adatom, a finer k-mesh than the energies' moved an energy of adsorption by up to 0.01 eV (0.5%), a wider cell (where the site was the same) by 0.01 eV (0.6%), and more held layers by 0.07 eV (3.3%), where the percentages are of those energies' mean size.", "method": "Plane-wave PAW DFT in our DFT code. rev-vdW-DF2 made the structures and vibrations, from starts that learned potentials proposed, and r²SCAN+rVV10, optB88-vdW and RPBE are single points on those structures. optB88-vdW is close kin to rev-vdW-DF2, so their agreement shows little, and RPBE has no dispersion, so it binds large fragments too weakly. A star marks what is adsorbed. Each fragment is alone in its cell on a clean face, where a film that grows is crowded and rough. Energies are electronic, with no zero-point energy unless they say so. The slab is Ru64, with its lowest 32 atoms held, in a cell of 1.02 nm² by 22.5 Å, with a dipole correction. Its k-mesh is 2×2 shifted for structures and 3×3 shifted for energies, which are extrapolated from a Gaussian smearing of 0.2 eV. Each energy had a search for lower electronic states. rev-vdW-DF2's also tested for a magnet, and the other methods have spin only where it found one. Reactants and products are each at their lowest found, and apart, from runs that aren't among those timed here.", "search": "The learned potential PET-MAD began 36 scans and 80 guesses with the bonds half made, and refined the lowest.", "known_errors": ["Against 9 binding energies of H, O and small molecules on Ru, Rh and Ir, derived from measurements, the mean absolute error was 0.33 eV (29% of the mean size) in rev-vdW-DF2, 0.49 (43%) in r²SCAN+rVV10, 0.33 (29%) in optB88-vdW and 0.29 (25%) in RPBE. In rev-vdW-DF2, all of them were too strong. RPBE's error is mostly that of NH₃ and two alkanes, which it binds too weakly or not at all. In rev-vdW-DF2, 7 differences between them of over 0.2 eV (0.61 on average) were 25% off, and 100% had the right sign. So rev-vdW-DF2 missed our pass mark (0.2 eV and 25%, with differences under 50% off and 85% right in sign). Trends between faces are barely tested. No measured case had a halogen, a precursor or a large ligand, or was on Mo or a compound.", "In all 26 whole reactions that were checked against tabulated enthalpies (of metal halides, carbonyls and RuO₄), all four methods put the way from the gaseous precursor to the film too far uphill, by a mean 1.6 to 1.9 eV a molecule (47% to 57% of the mean size). Their spread doesn't show this error, and how it's shared among the steps is unknown.", "A random 162 steps were searched again on PET-MAD alone, about three times as hard and from another seed. In rev-vdW-DF2 its top was over 0.1 eV lower (about 14% of a typical barrier) in 24, and that much higher in 11. Only 10 of the lower ones were converged saddles that lead to the products, and those were at most 0.5 eV lower.", "As a test of the program alone, VASP made r²SCAN+rVV10 single points on the same structures for 1099 steps of smaller fragments without spin. Its barriers differed from our DFT code's by a mean 0.004 eV (0.6% of their mean size), and by at most 0.03."], "outcome": "Its barrier is unknown, which doesn't show that the step is slow. The search with the potential found no path from these reactants to these products.", "notes": ["Zn(C2H5)Cl* has no energy, as it relaxed to Zn(C2H5)* + Cl*.", "Whatever has over nine atoms other than H is in a wider cell than the rest. Each energy is taken against its own cell's clean slab."], "doubts": ["Some of these results are doubtful; see the notes after them."], "notes_on_the_results": {"doubts": ["RuCl(CO)3* has a ligand that touches its Ru only by another atom than the usual C, which is 2.65 Å away.", "Ru(C2H5)Cl(CO)3* has a ligand that touches its Ru only by another atom than the usual C, which is 2.72 Å away."]}, "run_times": ["a search for a fragment's poses with the learned potential PET-MAD (116 atoms): 1,543 s on 16 vCPUs (AMD EPYC).", "a search for a step's saddles with the learned potential PET-MAD (124 atoms): 5,005 s on 16 vCPUs (Intel Xeon)."]}